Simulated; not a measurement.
{"formula": "La2Ir3PtAl4", "space_group": "P-4m2", "property": "electric field gradients and quadrupole couplings", "method": {"name": "r²SCAN", "program": "dft", "known_error": "These runs use's own PAW data, which differ from the ground state's."}, "notes": ["The gradients are for atoms at rest. Vzz is the tensor's principal value of largest size. A coupling is the size of eQVzz/h, for the isotope's tabulated quadrupole moment Q (Stone, IAEA, INDC(NDS)-0833, 2021). A site's number counts its element's sites in the structure's order.", "Spin–orbit coupling is left out, which can move the gradients at and beside Ir and Pt. In our tests it moved some heavy elements' by next to nothing, and Bi's in Bi₂Se₃ by over half.", "At La, Pt, Al1, Al2 and Al3, a coarser mesh of k-points may change the gradient by up to a quarter, or by 0.04 × 10²¹ V/m² where it is small.", "We haven't compared a gradient at Pt with measurement, so the known error doesn't cover it."], "values": {"sites": {"La": {"Vzz_1e21_V_per_m2": 3.55, "asymmetry": 0.15, "isotope": "139La", "quadrupole_coupling_size_MHz": 17.7, "highest_NQR_line_MHz": 3.78}, "Ir1": {"Vzz_1e21_V_per_m2": 14.6, "asymmetry": 0.0, "Vzz_axis": "along c", "isotope": "191Ir", "quadrupole_coupling_size_MHz": 288, "highest_NQR_line_MHz": 144}, "Ir2": {"Vzz_1e21_V_per_m2": -17.5, "asymmetry": 0.04, "Vzz_axis": "along c (towards a neighbouring Al)", "isotope": "191Ir", "quadrupole_coupling_size_MHz": 346, "highest_NQR_line_MHz": 173}, "Pt": {"Vzz_1e21_V_per_m2": 19.8, "asymmetry": 0.0}, "Al1": {"Vzz_1e21_V_per_m2": -0.54, "asymmetry": 0.0, "isotope": "27Al", "quadrupole_coupling_size_MHz": 1.93, "highest_NQR_line_MHz": 0.579}, "Al2": {"Vzz_1e21_V_per_m2": -0.49, "asymmetry": 0.0, "isotope": "27Al", "quadrupole_coupling_size_MHz": 1.75, "highest_NQR_line_MHz": 0.524}, "Al3": {"Vzz_1e21_V_per_m2": -1.32, "asymmetry": 0.68, "isotope": "27Al", "quadrupole_coupling_size_MHz": 4.67, "highest_NQR_line_MHz": 1.3}}}, "structure": {"cell": {"a": 4.24, "c": 10.544}, "sites": [["La", "2g", 0, 0.5, 0.2487], ["Ir", "1a", 0, 0, 0], ["Ir", "2g", 0, 0.5, 0.6339], ["Pt", "1b", 0.5, 0.5, 0], ["Al", "1c", 0.5, 0.5, 0.5], ["Al", "1d", 0, 0, 0.5], ["Al", "2g", 0, 0.5, 0.8769]], "relaxed_in": "r²SCAN", "starting_structure": "a calculated one from the Alexandria database"}, "ground_state": {"method": "r²SCAN", "program": "dft", "energy_above_hull_meV_per_atom": 33, "magnetic_order": "none"}, "notes_on_the_results": {"notes": ["By Löwdin's projections in the DFT code, Ir1's d orbitals hold 8.17 electrons, and dxy + dx²−y² − (dxz + dyz)/2 − dz² is −0.14, with z along the axis of Vzz; Ir2's d orbitals hold 8.24 electrons, and dxy + dx²−y² − (dxz + dyz)/2 − dz² is +0.03, with z along the axis of Vzz. These counts move charge from anions to cations, so they compare only between sites with like neighbours, and to about 0.03 electron. A positive imbalance makes Vzz more positive, but uneven p orbitals, which aren't counted, often outweigh it.", "The gradient at Pt is what is left of large parts that cancel.", "The gradient at Ir1 and Ir2 is less sure than the known error says."]}, "run_times": {"this_property": ["r²SCAN single point with electric field gradients (10 atoms, 2,250 k-points): 3.6 min on 4 vCPUs (Intel Xeon).", "r²SCAN single point with electric field gradients on a coarser k-mesh as a check (10 atoms, 968 k-points): 60 s on 4 vCPUs (Intel Xeon).", "r²SCAN single point (10 atoms, 486 k-points): 31 s on 4 vCPUs (AMD EPYC).", "Together these used 20 vCPU-minutes."]}}